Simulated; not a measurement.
{"formula": "CaZrTeO6", "space_group": "P-31c", "property": "electric field gradients and quadrupole couplings", "method": {"name": "r²SCAN", "program": "dft", "known_error": "In our tests on 74 crystals, 83 quadrupole couplings of various elements lay typically 10% from the measured ones, and within 25% four times in five, though small ones can be far off."}, "notes": ["The gradients are for atoms at rest. Vzz is the tensor's principal value of largest size. A coupling is the size of eQVzz/h, for the isotope's tabulated quadrupole moment Q (Stone, IAEA, INDC(NDS)-0833, 2021).", "Spin–orbit coupling is left out, which can move the gradients at and beside Te. In our tests it moved some heavy elements' by next to nothing, and Bi's in Bi₂Se₃ by over half.", "The remaining notes are on the crystal's structure and ground state.", "The crystal lies 43 meV per atom above another structure of this formula, one from our own calculations in space group Pna2_1.", "The gap in r²SCAN is typically 20 to 30% too narrow, by our tests."], "values": {"sites": {"Ca": {"Vzz_1e21_V_per_m2": 0.04, "asymmetry": 0.0, "isotope": "43Ca", "quadrupole_coupling_size_MHz": 0.039, "highest_NQR_line_MHz": 0.008}, "Zr": {"Vzz_1e21_V_per_m2": 9.55, "asymmetry": 0.0, "isotope": "91Zr", "quadrupole_coupling_size_MHz": 40.6, "highest_NQR_line_MHz": 12.2}, "Te": {"Vzz_1e21_V_per_m2": 1.55, "asymmetry": 0.0}, "O": {"Vzz_1e21_V_per_m2": 9.96, "asymmetry": 0.21, "Vzz_axis": "towards a neighbouring Te", "isotope": "17O", "quadrupole_coupling_size_MHz": 6.17, "highest_NQR_line_MHz": 1.83}}}, "structure": {"cell": {"a": 5.378, "c": 9.818}, "sites": [["Ca", "2b", 0, 0, 0], ["Zr", "2c", "1/3", "2/3", 0.25], ["Te", "2d", "2/3", "1/3", 0.25], ["O", "12i", 0.0247, 0.3799, 0.6407]], "relaxed_in": "r²SCAN", "starting_structure": "a calculated one from the Alexandria database"}, "ground_state": {"method": "r²SCAN", "program": "dft", "energy_above_hull_meV_per_atom": 43, "magnetic_order": "none"}, "notes_on_the_results": {"notes": ["By Löwdin's projections, O's p orbital along the axis of Vzz holds 1.52 electrons, and the two across it 1.77 each on average. These counts move charge from anions to cations, so they compare only between sites with like neighbours, and to about 0.03 electron. In our tests such counts followed large changes of a gradient, but not always those of about 10%."]}, "run_times": {"this_property": ["r²SCAN single point with electric field gradients (18 atoms, 196 k-points): 14 s on 4 vCPUs (AMD EPYC).", "r²SCAN single point (18 atoms, 196 k-points): 18 s on 4 vCPUs (AMD EPYC).", "Together these used 2.1 vCPU-minutes."]}}